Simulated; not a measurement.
{"material": "amorphous Al₈₇Si₁₃ oxide", "nominal_atomic_percent": {"Al": 33.92, "O": 61.01, "Si": 5.07}, "how_its_cells_were_made": "The learned potential PET-MAD-S 1.6 cooled 6 melts of about 100 atoms (starting temperature 3000 to 3500 K) at 66 to 77 K/ps, with its pressure corrected to DFT's, to 45% of their starting temperature, and then to 300 K in a few ps. VASP, in r²SCAN+rVV10 without spin, then relaxed each glass's atoms and volume at 0 K. Springs kept the hot anions from pairing. So fast a quench leaves more disorder than a real glass has, and the composition may really crystallise or unmix.", "cell": "Number 2 of 6. One cell's values scatter about the glass's.", "atoms_in_the_cell": {"Al": 34, "O": 61, "Si": 5}, "structure": {"method": "A learned potential's quench, last relaxed in r²SCAN+rVV10 by our DFT code.", "cubic_cell_side_angstrom": 10.374, "positions_angstrom": {"Al": [[2.88, 4.36, 10.07], [0.35, 8.23, 8.21], [4.97, 0.68, 6.6], [3.62, 6.72, 1.71], [9.47, 0.16, 10.01], [4.01, 0.49, 0.51], [1.54, 4.05, 2.38], [0.52, 5.07, 8.05], [8.0, 1.94, 5.38], [7.0, 6.87, 0.52], [1.4, 8.16, 2.7], [5.54, 8.35, 6.0], [8.04, 7.69, 5.07], [5.35, 2.59, 9.59], [3.44, 3.66, 4.78], [9.2, 1.88, 2.97], [2.1, 8.98, 10.13], [4.08, 9.62, 3.32], [4.39, 2.52, 2.16], [5.0, 8.54, 9.01], [5.98, 7.58, 2.93], [2.91, 6.77, 7.69], [6.97, 10.04, 10.21], [9.98, 3.55, 0.49], [0.49, 3.39, 5.21], [7.72, 10.06, 7.12], [1.12, 0.7, 3.28], [1.54, 1.87, 10.0], [8.81, 9.11, 2.45], [8.75, 5.94, 9.16], [6.65, 10.29, 4.09], [0.52, 5.98, 5.15], [5.46, 5.45, 8.58], [9.2, 6.34, 1.78]], "O": [[7.62, 5.22, 1.41], [3.93, 7.59, 6.1], [1.11, 4.6, 4.1], [2.15, 2.95, 5.91], [4.92, 9.88, 4.96], [2.18, 0.39, 0.24], [3.97, 7.64, 3.36], [4.17, 0.75, 2.31], [8.62, 2.89, 1.61], [9.9, 0.19, 2.75], [3.93, 2.37, 0.42], [0.09, 4.56, 6.45], [7.54, 1.39, 3.7], [7.0, 5.95, 9.19], [2.08, 8.1, 8.53], [6.31, 7.32, 4.67], [10.34, 4.94, 1.69], [8.1, 9.21, 4.13], [6.69, 0.67, 6.0], [0.08, 9.06, 6.73], [7.33, 3.28, 6.23], [2.23, 9.69, 3.12], [2.9, 5.17, 1.38], [9.34, 6.63, 4.84], [9.98, 6.65, 8.08], [5.35, 6.77, 1.41], [6.89, 3.21, 10.15], [1.49, 3.43, 0.47], [0.8, 1.19, 7.47], [5.63, 0.77, 10.12], [6.46, 8.4, 9.98], [4.81, 2.72, 5.42], [4.57, 4.32, 9.53], [4.49, 6.92, 8.56], [7.66, 7.55, 2.2], [0.26, 9.26, 9.68], [5.34, 9.46, 7.53], [8.32, 10.04, 0.94], [5.93, 3.27, 2.25], [3.9, 9.21, 10.16], [0.72, 2.33, 2.68], [9.44, 2.65, 4.61], [0.98, 0.66, 5.01], [5.82, 9.36, 2.74], [10.11, 7.88, 2.34], [2.27, 7.81, 1.18], [3.29, 0.74, 6.92], [8.86, 6.97, 0.15], [10.16, 1.76, 10.13], [1.96, 6.34, 6.24], [3.77, 5.34, 4.6], [5.42, 2.21, 7.8], [2.39, 2.65, 8.63], [8.99, 0.68, 6.3], [7.4, 8.4, 6.59], [5.36, 4.83, 6.99], [9.73, 4.45, 9.3], [1.69, 7.12, 4.08], [2.14, 5.37, 8.72], [3.11, 3.16, 3.14], [8.1, 10.36, 8.82]], "Si": [[3.12, 6.77, 4.9], [5.79, 3.34, 6.59], [2.26, 1.89, 7.2], [7.17, 3.66, 1.29], [0.17, 0.23, 6.3]]}}, "density": {"method": "The volume that VASP's r²SCAN+rVV10 gave after the learned potential's quench.", "known_error": "It was 4% from the measured density (root mean square) in 45 oxide glasses and dense films.", "g_per_cm3": 3.03}, "thermal_conductivity": {"method": "Calculated by the harmonic theory of Allen and Feldman, in r²SCAN+rVV10 without spin, by our plane-wave PAW DFT code. That relaxed the cell's atoms again at its volume, to 0.003 eV/Å, and found its force constants by perturbation theory, at 500 eV and Γ. They were interpolated to 4×4×4 wavevectors, with the long-ranged forces of the Born charges. A mode's diffusivity sums its couplings to the others by the heat flux, and we gave that sum's delta function a Gaussian's standard deviation of 1.5 meV, which is four spacings of the lower half of the modes. The modes have Bose–Einstein statistics, and the structure is frozen at every temperature. Anharmonicity, the long free paths of sound waves, any electrons' heat and a film's interfaces are left out.", "known_error": "It usually reads low, and it failed its check on films. For about 55 bulk oxide glasses at room temperature, it gave a median 0.8 of the measured value, and 0.65 to 1.1 for eight in ten. About a quarter of those were measured as diffusivities, which we multiplied by our own heat capacities. For 19 oxide and nitride films the median was 0.8 too, but that range was 0.5 to 1.6, and it predicted the changes between one laboratory's films no better than assuming none. In–Zn and In–Ga–Zn oxides read 0.45 to 0.75, and no oxide of Hf or Zr could be checked. Other temperatures are nearly unchecked, and the cold values can be much lower still, as Si₃N₄'s was at 100 K.", "at_300_k_w_per_m_k": 1.39, "along_x_y_and_z_at_300_k_w_per_m_k": [1.66, 1.31, 1.2], "by_temperature_w_per_m_k": {"100 K": 0.533, "150 K": 0.842, "200 K": 1.08, "250 K": 1.26, "300 K": 1.39, "400 K": 1.56, "500 K": 1.66, "600 K": 1.72}}, "dielectric_response": {"method": "Perturbation theory in r²SCAN+rVV10 by our DFT code, on a shifted 2×2×2 mesh, with the ions' part from the harmonic modes at Γ. One soft mode can dominate that part in a cell.", "known_error": "These weren't themselves checked against measurements. In 356 oxide cells both constants were a median 2% above those of a method in VASP, whose static constant erred by about 25% against measured oxides. That one was 1.6 to 1.8 times too high for five of nine films with much La or Zr, and only 0.4 to 0.6 of the four highest measured constants, those of Nb₂O₅, SrTa₂O₆, LaLuO₃ and a bismuth borate.", "electronic_dielectric_constant": 2.7, "static_dielectric_constant": 7.76, "mean_born_charges_e": {"Al": 2.76, "O": -1.8, "Si": 3.14}}, "run_times": ["r²SCAN+rVV10 relaxation, perturbation theory with a field and Allen–Feldman sums in our DFT code (100 atoms): 312 s on 16 vCPUs (AMD EPYC)."]}